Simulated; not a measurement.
{"reaction": "Cu(acac)(py) → Cu(acac) + pyridine", "what": "Loss of py from (acetylacetonato)(pyridine)copper as a neutral molecule, in the gas", "ligands": {"acac": "acetylacetonato", "py": "pyridine"}, "about": "Each species is calculated as one uncharged molecule in vacuum, in its lowest form found, whatever its form in a real solid, liquid or vapour. Molecules are chosen to fill series, and some have never been made.", "series": ["Loss of L from Cu(acac)L as a neutral molecule, in the gas", "Loss of py from Cu(py)Z as a neutral molecule, in the gas"], "method": {"program": "The DFT code, in Gaussian basis sets, with all electrons and scalar relativity (X2C).", "structures": "Shapes, conformers and spins were searched with the learned potential OrbMol-v2. The lowest few of each spin were then relaxed in PBE0-D3(BJ), which also gave the harmonic vibrations. That used x2c-TZVPPall on C and H, and the energies' basis on other atoms.", "energies": "Single points on those structures, each with a search for lower electronic states, in x2c-TZVPPall (quadruple zeta from K on) with added diffuse functions, and with no counterpoise correction. Open shells are unrestricted, and so is a singlet where that lowers it. Each species has the spin that is lowest in ωB97M-V, which is the main method. ωB97M(2) is a double hybrid. Its second-order term can fail badly for a partly filled d shell, above all in the first row.", "CCSD(T)": "On restricted Hartree–Fock orbitals, in x2c-TZVPPall, plus MP2's change on going to x2c-QZVPPall with added diffuse functions. Hf to Hg instead have cc-pwCVTZ-PP and cc-pwCVQZ-PP, with core potentials. The valence is correlated, with any shells just under it, and the rest is frozen. It isn't extrapolated to a complete basis.", "thermal_terms": "An ideal gas at 1 bar, of rigid rotors with PBE0-D3(BJ)'s unscaled harmonic vibrations. The entropy of modes under about 100 cm⁻¹ is damped by Grimme's formula. Only one conformer counts, so entropies and free energies of floppy molecules are rough. All the methods share these terms, and the spin–orbit shift.", "charges_and_bond_orders": "Intrinsic charges and spin populations come from the DFT code's own form of intrinsic atomic orbitals, and bond orders are Wiberg–Mayer indices in similar orbitals.", "spin_orbit_coupling": "Only degenerate radicals' first-order lowering is counted, from their PBE0 orbitals, or for a free atom from the DFT code's built-in PBE atom."}, "check_against_measurements": "On 25 measured binding enthalpies of neutral ligands (mostly CO on transition metals, and amines and ethers on group 13), ωB97M-V is off by a mean of 13 kJ/mol (12%), and misses the marks that were set beforehand. Its changes between like molecules are 52% off, and 23 of the 27 clear ones have the right sign. The other methods' mean errors are PBE0-D3(BJ) 14% (a miss), r²SCAN-D4 17% (a miss), ωB97M(2) 27% (a miss), CCSD(T) 9.9% on 18. CCSD(T)'s leaves out 2 cases with a free Cu atom or opposed spins, withheld by a rule made after this check showed that such values can be far off.", "check_of_the_search": "Of 139 random reactions that were searched again, with 2.5 times the effort and other random starts, 0 of 263 species and 2 of 32 saddles came out over 4 kJ/mol lower. The largest fall in a barrier was 41 kJ/mol (13%). The reaction enthalpies moved by a mean of 0.1 kJ/mol (0.04%). That leaves out 1 whose repeat hadn't ended.", "products_less_reactants": {"enthalpy_at_298_K_kJ_per_mol": {"ωB97M-V": 124.9, "PBE0-D3(BJ)": 130.6, "r²SCAN-D4": 148.7, "ωB97M(2)": 142.3, "CCSD(T)": 137.9}, "agreement": "The 5 values agree on its sign. They span 24 kJ/mol, or 19% of ωB97M-V's.", "its_parts_kJ_per_mol": {"ωB97M-V electronic energy": 131.7, "spin–orbit shift": 0.0, "PBE0-D3(BJ) zero-point energy": -4.8, "heating to 298 K": -2.0}, "PBE0-D3(BJ)_entropy_at_298_K_J_per_mol_K": 158, "ωB97M-V_Gibbs_energy_at_1_bar_kJ_per_mol": {"298 K": 78, "500 K": 43, "700 K": 9}, "D3(BJ)_dispersion's_part_of_PBE0's_value_kJ_per_mol": 11.0}, "the_broken_bond_in_PBE0-D3(BJ)": {"ligand": "py", "distances_Å": {"Cu–N": 1.891}, "bond_order": 0.35, "relaxed_force_constant_N_per_m": 168, "ligand's_intrinsic_charge_e": 0.12, "ligand's_Bader_charge_e": 0.1, "electronic_energy_to_part_the_unrelaxed_fragments_kJ_per_mol": 170, "their_relaxation_afterwards_kJ_per_mol": {"the rest": -31, "the ligand": -2}}, "ceilings_on_the_rate": {"method": "A rough ceiling, as no path was searched: the equilibrium constant, times the rate at which the two products would rejoin if every collision of hard spheres 5 Å across did so, and at most kT/h. A barrier to rejoining, a change of spin or the need to line up makes the real rate lower, perhaps by powers of ten. It's the forward rate alone, in the high-pressure limit, so a small molecule at a reactor's pressure can be far slower, and a surface far faster. The rates aren't checked against measurements, and an error of 10 kJ/mol changes one 8-fold at 300 °C. The methods share their entropies, whose error can be tenfold too, and isn't in the spread.", "200 °C": {"log10_of_the_rate_per_s": {"ωB97M-V": 4.5, "PBE0-D3(BJ)": 3.8, "r²SCAN-D4": 1.8, "ωB97M(2)": 2.5, "CCSD(T)": 3.0}, "spread_across_methods_in_powers_of_ten": 2.6, "in_ωB97M-V": {"set_by": "the products' parting", "ΔH_kJ_per_mol": 122, "log10_of_the_prefactor_of_exp(−ΔH/RT)_per_s": 17.9}}, "300 °C": {"log10_of_the_rate_per_s": {"ωB97M-V": 6.9, "PBE0-D3(BJ)": 6.4, "r²SCAN-D4": 4.7, "ωB97M(2)": 5.3, "CCSD(T)": 5.7}, "spread_across_methods_in_powers_of_ten": 2.2, "in_ωB97M-V": {"set_by": "the products' parting", "ΔH_kJ_per_mol": 121, "log10_of_the_prefactor_of_exp(−ΔH/RT)_per_s": 17.9}}, "400 °C": {"log10_of_the_rate_per_s": {"ωB97M-V": 8.6, "PBE0-D3(BJ)": 8.2, "r²SCAN-D4": 6.8, "ωB97M(2)": 7.2, "CCSD(T)": 7.6}, "spread_across_methods_in_powers_of_ten": 1.9, "in_ωB97M-V": {"set_by": "the products' parting", "ΔH_kJ_per_mol": 119, "log10_of_the_prefactor_of_exp(−ΔH/RT)_per_s": 17.8}}}, "species": [{"species": "Cu(acac)(py)", "name": "(acetylacetonato)(pyridine)copper", "formula": "C10H12CuNO2", "spin": "singlet", "starts_relaxed": {"by the learned potential": 48, "by DFT, until clearly higher": 1}, "in_PBE0-D3(BJ)": {"bonds_to_the_centre": [{"ligand": "acac", "count": 1, "binds": "by 2 of its 2 possible donor atoms", "distances_Å": {"Cu–O": [1.865, 2.144]}, "sum_of_those_bonds'_orders": 0.42, "ligand's_intrinsic_charge_e": -0.78}, {"ligand": "py", "count": 1, "distances_Å": {"Cu–N": 1.891}, "bond_order": 0.35, "relaxed_force_constant_N_per_m": 168, "ligand's_intrinsic_charge_e": 0.12}], "angles_degrees": {"N–Cu–O": [101, 164], "O–Cu–O": [95]}, "centre's_charge_e": {"intrinsic": 0.66, "Bader": 0.67}, "dipole_moment_D": 4.92, "highest_filled_level_eV": -5.0, "orbital_gap_eV": 3.3, "zero_point_energy_kJ_per_mol": 534.5, "entropy_at_298_K_J_per_mol_K": 513, "strongest_harmonic_infrared_bands_[cm⁻¹,km/mol]": [[1455, 154], [1471, 77], [1519, 239], [1564, 427], [1664, 607]], "atoms_Å": "Cu 0.000 0.000 0.000; C 3.636 -1.713 -1.009; C 2.633 -0.924 -0.212; O 1.472 -0.887 -0.724; C 3.054 -0.324 0.975; C 2.273 0.451 1.858; C 2.948 1.002 3.090; O 1.060 0.729 1.715; H 4.621 -1.730 -0.546; H 3.714 -1.284 -2.010; H 3.273 -2.736 -1.126; H 4.090 -0.469 1.246; H 2.422 0.637 3.975; H 2.858 2.090 3.087; H 3.999 0.728 3.159; C -2.775 0.529 -0.505; C -4.022 1.064 -0.242; C -4.198 1.817 0.907; C -3.115 2.005 1.749; C -1.899 1.438 1.418; N -1.727 0.708 0.307; H -2.595 -0.066 -1.391; H -4.836 0.887 -0.932; H -5.163 2.250 1.141; H -3.202 2.584 2.659; H -1.018 1.550 2.039"}}, {"species": "Cu(acac)", "name": "(acetylacetonato)copper", "formula": "C5H7CuO2", "spin": "singlet", "spins_tried": ["singlet", "triplet"], "starts_relaxed": {"by the learned potential": 30, "by DFT, until clearly higher": 2}, "in_PBE0-D3(BJ)": {"bonds_to_the_centre": [{"ligand": "acac", "count": 1, "binds": "by 2 of its 2 possible donor atoms", "distances_Å": {"Cu–O": [1.877, 1.877]}, "sum_of_those_bonds'_orders": 0.59, "ligand's_intrinsic_charge_e": -0.72}], "angles_degrees": {"O–Cu–O": [115]}, "centre's_charge_e": {"intrinsic": 0.71, "Bader": 0.69}, "dipole_moment_D": 0.89, "highest_filled_level_eV": -5.9, "orbital_gap_eV": 4.65, "zero_point_energy_kJ_per_mol": 295.5, "entropy_at_298_K_J_per_mol_K": 389, "strongest_harmonic_infrared_bands_[cm⁻¹,km/mol]": [[1438, 440], [1470, 78], [1496, 187], [1552, 335], [1607, 384]], "atoms_Å": "Cu 0.000 0.000 0.000; C -3.545 -0.303 1.868; C -2.378 0.107 1.014; O -1.358 -0.647 1.123; C -2.526 1.251 0.203; C -1.638 1.881 -0.692; C -2.121 3.107 -1.413; O -0.445 1.539 -0.979; H -4.401 0.359 1.760; H -3.230 -0.323 2.913; H -3.837 -1.321 1.603; H -3.492 1.729 0.281; H -1.451 3.939 -1.186; H -3.139 3.381 -1.148; H -2.060 2.933 -2.489"}}, {"species": "pyridine", "name": "pyridine", "formula": "C5H5N", "smiles": "c1ccncc1", "spin": "singlet"}], "run_times": ["search over shapes, conformers and spins, with the learned potential OrbMol-v2, 3 runs (11 to 26 atoms): 12 to 212 s each on 4 vCPUs (AMD EPYC).", "PBE0-D3(BJ) relaxations and vibrations, in the DFT code (26 atoms): 224 s on 16 vCPUs (AMD EPYC).", "single points in four functionals, with PBE0's charges and bond orders, in the DFT code (26 atoms): 162 s on 16 vCPUs (AMD EPYC).", "PBE0-D3(BJ) relaxations and vibrations, in the DFT code (15 atoms): 197 s on 8 vCPUs (AMD EPYC).", "single points in four functionals, with PBE0's charges and bond orders, in the DFT code (15 atoms): 237 s on 8 vCPUs (AMD EPYC).", "PBE0-D3(BJ) relaxations and vibrations, in the DFT code (11 atoms): 23 s on 4 vCPUs (AMD EPYC).", "single points in four functionals, with PBE0's charges and bond orders, in the DFT code (11 atoms): 44 s on 4 vCPUs (AMD EPYC).", "CCSD(T) in a triple-zeta basis, and MP2 in a quadruple-zeta one, in the DFT code (26 atoms): 72 s on one H200.", "CCSD(T) in a triple-zeta basis, and MP2 in a quadruple-zeta one, in the DFT code, 2 runs (11 to 15 atoms): 17 to 225 s each on 16 vCPUs (AMD EPYC).", "PBE0-D3(BJ) single points of the two unrelaxed fragments, in the DFT code (15 atoms): 23 s on 8 vCPUs (AMD EPYC)."]}